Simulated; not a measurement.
{"formula": "K4BeP2", "space_group": "R-3m", "property": "point defect", "of": {"defect": "S on P's site"}, "method": {"name": "HSE06 supercell at one k-point, with the atoms held where r²SCAN+rVV10 left them after a search in PBEsol, and corrected for its size", "program": "VASP 6.6.1, with our DFT code for the band gap and the permittivities, and pydefect 0.10.1 for the correction"}, "notes": ["Charges from +1 to −1 were calculated, in a supercell of 56 atoms whose images lie 11.1 Å apart. There, at one mean-value k-point, away from Γ, VASP relaxed nine defect structures with PBEsol, and then, with r²SCAN+rVV10, the best at each charge that the defect held. A relaxation stops, often at its first step in the second functional, once it is predicted to gain under 4 meV more in the first or 8 meV in the second, and that gain is counted. One that runs out of steps may have up to 50 meV left. The size correction (after Kumagai and Oba) uses a static permittivity of 6.4 to 10.0 by axis.", "Only the nearest neighbours are listed, so longer bonds may be left out.", "The remaining notes are on the crystal's structure and ground state.", "The gap in r²SCAN+rVV10 is typically 20 to 30% too narrow, by our tests."], "caution": "Some of these results are doubtful; see the notes after them.", "structure": {"cell": {"a": 5.529, "c": 25.056}, "sites": [["K", "6c", 0, 0, 0.2085], ["K", "6c", 0, 0, 0.3761], ["Be", "3a", 0, 0, 0], ["P", "6c", 0, 0, 0.0791]], "relaxed_in": "r²SCAN+rVV10", "starting_structure": "a measured one from the Crystallography Open Database"}, "values": {"host_band_gap_eV": 1.89, "stable_charges": [1, 0], "further_charges_may_be_stable": true, "transition_levels": [{"charges": "+1/0", "above_valence_band_eV": null, "below_conduction_band_eV": null}]}, "ground_state": {"method": "r²SCAN+rVV10", "program": "our DFT code", "energy_above_hull_meV_per_atom": 0, "magnetic_order": "none"}, "notes_on_the_results": {"notes": ["VASP then ran HSE06 on two of the defect's structures and on the perfect cell, with the atoms held. Those are the states that were stable in r²SCAN or might become so, and the hybrid hasn't tested any other charge. The valence-band top is the perfect cell's highest level, moved by r²SCAN's step from its k-point to the true top, and the gap of 1.9 eV is HSE06's by our DFT code.", "As the Fermi level rises through the gap, the defect's charge goes from +1 to 0. (+1/0) isn't settled: at a charge of 0, the search for a trapped electron found only one that has at most a quarter of its orbital on any one atom, and whose depth this method can't give. Such a carrier can still be a small polaron that one atom shares with its neighbours. By r²SCAN or r²SCAN+rVV10, with the self-interaction taken out, most that we examined had over two thirds of their orbital on seven atoms. It isn't known whether the defect can turn negative.", "Counting from the valence-band top, the study from r²SCAN+rVV10's energies, in the same gap, has (+1/0) not settled.", "At a charge of +1, it has 1 Be at 1.91 Å, where P had 1 Be at 1.98 Å.", "At a charge of −1 the extra electrons spread widely from each of the search's usual starting structures that settled in PBEsol, whose conduction band lies too low. So three distorted starting structures were relaxed again at a k-point where that band lies 0.26 eV higher. None gave a settled structure with those electrons localised in the gap. A DX centre isn't ruled out.", "These further numbers aren't settled. By HSE06's own states, at +1 and 0, (+1/0) lies 0.17 eV inside the conduction band."], "on_the_method": {"known_error": "Twenty donors' levels were 0.13 eV from measured ones on average, but the eight deeper than 0.1 eV were 0.3 off and the worst 1.2."}}, "run_times": {"this_property": ["Our DFT code, r²SCAN single point, 2 runs (7 atoms): 3 s (49 k-points) and 6 s (196 k-points) on 4 vCPUs (AMD EPYC).", "Our DFT code, r²SCAN single point with band energies, 2 runs (7 atoms, 49 k-points): 3 s (bands at 9 k-points) and 7 s (bands at 36 k-points) on 4 vCPUs (AMD EPYC).", "Our DFT code, HSE06 single point with band energies (7 atoms, 49 k-points, bands at 1 k-point): 20 s on 16 vCPUs (Intel Xeon).", "Our DFT code, r²SCAN single point with band energies (7 atoms, 108 k-points, bands at 4 k-points): 5 s on 4 vCPUs (Intel Xeon).", "Our DFT code, r²SCAN DFPT Γ-point phonons, permittivity and Born charges with their ground state (7 atoms, 108 k-points, further k-points of its own for the field's response): 24 s on 16 vCPUs (Intel Xeon).", "pydefect, finite-size charge corrections, 16 runs: 2 to 4 s each on 4 vCPUs, summing to 39 s.", "Its runs, timed or not, include those on the perfect crystal, and the semilocal search for the defect's structures."]}}